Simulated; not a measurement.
{"formula": "MgTi2O5", "space_group": "Cmcm", "property": "a U for most anions' p and metals' d shells, and the gap", "method": {"name": "ACBN0, starting from the crystal as relaxed in r²SCAN", "program": "Octopus 16.4; Quantum ESPRESSO 7.5", "run_in": "PBEsol+U by ACBN0", "as_run": ["Octopus calculated a U, less its J, for each shell below, from its own orbitals and occupations by ACBN0, self-consistently in PBEsol, without spin or spin–orbit coupling and with no atom moved."], "by_quantity": ["band gap: PBEsol with ACBN0's U's"], "in_general": "ACBN0 gives most anions' p shells and most metals' filled or filling d shells a U, from their Hartree–Fock energy, self-consistently in PBEsol without spin–orbit coupling. Its orbitals aren't orthogonalised, which can change gaps by 1 eV. A magnet starts from its ground state's order, and its orbitals' states aren't searched. On 67 crystals, four magnetic, our tests missed measured gaps by 0.5 eV on average, and by up to 2.4. Octopus calculates the U's and the bands, and Quantum ESPRESSO checks the gap with the same U's. Our own scripts read the gaps from them.", "caveats": ["Real samples have Mg and Ti partly exchanged. This is the fully ordered structure."]}, "notes": ["Octopus calculated a U, less its J, for each shell below, from its own orbitals and occupations by ACBN0, self-consistently in PBEsol, without spin or spin–orbit coupling and with no atom moved.", "The band edges were sought on the k-mesh, and at the ground state's own edges and nearest valleys."], "values": {"band_gap_by_ACBN0_in_eV": 4.02, "mean_U_of_the_most_electronegative_anion's_p_shell_by_ACBN0_in_eV": 8.7}, "structure": {"cell": {"a": 3.728, "b": 9.724, "c": 10.015}, "sites": [["Mg", "4c", 0, 0.196, 0.25], ["Ti", "8f", 0, 0.1328, 0.5672], ["O", "4c", 0, 0.7833, 0.25], ["O", "8f", 0, 0.0465, 0.113], ["O", "8f", 0, 0.3137, 0.0623]], "relaxed_in": "r²SCAN", "starting_structure": "a calculated one from the Materials Project"}, "notes_on_the_results": {"notes": ["Hubbard U: Ti 3d 0.60, O1 2p 8.82, O2 2p 8.43 and O3 2p 8.97 eV. No other shell gets one. A state counts towards a U by its share on that shell, so the U is smaller, often by half, where the shell's band mixes with another.", "Band gap: those U's give 4.02 eV (Quantum ESPRESSO, which checks it, gives 3.99 eV). It is indirect, and the least direct one is 4.07 eV. In plain PBEsol, on the same structure, the gap is 2.90 eV."]}, "run_times": {"this_calculation": ["Octopus, PBEsol ACBN0 self-consistent DFT+U ground state with a second run without U (16 atoms, 32 k-points, 22×32×60 real-space grid): 19 min on 16 vCPUs (AMD EPYC)."]}}